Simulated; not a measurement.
{"formula": "SrPt4Si12", "space_group": "Im-3", "property": "plasma frequency and Fermi velocity", "method": {"name": "r²SCAN", "program": "The DFT code and BoltzTraP2 26.3.1", "known_error": "In our tests on 28 metals, its plasma frequencies missed the measured ones by 13% in the median and were mostly too high, most of all in the magnets Fe and FeSn, at 1.7 and 2.6 times the measured."}, "notes": ["BoltzTraP2 interpolated the bands from 273 irreducible k-points. The sums over the Fermi surface are at 300 K, without spin–orbit coupling. The plasma frequency is Drude's, unscreened. All electrons are taken to have one mean free path λ, which isn't calculated. Correlations that make electrons heavier are left out."], "values": {"plasma_frequency_eV": 3.87, "rms_fermi_velocity_1e5_m_per_s": 4.33, "resistivity_times_mean_free_path_1e-16_ohm_m2": 15.4}, "structure": {"cell": {"a": 8.393}, "sites": [["Sr", "2a", 0, 0, 0], ["Pt", "8c", 0.25, 0.25, 0.25], ["Si", "24g", 0, 0.1482, 0.3584]], "relaxed_in": "r²SCAN", "starting_structure": "a calculated one from the Alexandria database"}, "ground_state": {"method": "r²SCAN", "program": "dft", "energy_above_hull_meV_per_atom": 77, "magnetic_order": "none"}, "notes_on_the_results": {"notes": ["On their own k-mesh, these sums have 0.53 states per eV and atom at the Fermi level."]}, "run_times": {"this_property": ["r²SCAN single point with band energies, 7 runs (17 atoms, 6×6×6 k-mesh): from 7 s (bands at 45 k-points) to 23 s (bands at 320 k-points) on 16 vCPUs (AMD EPYC), summing to 1.8 min.", "BoltzTraP2, band interpolation and Boltzmann transport, 4 runs (17 atoms, 7 bands): from 3 s (23 irreducible k-points) to 6 s (273 irreducible k-points) on 4 vCPUs (Intel Xeon), summing to 17 s.", "Together these used 30 vCPU-minutes."]}}